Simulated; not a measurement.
{"formula": "Ni5InGa2", "space_group": "I4/mmm", "property": "relaxed structure and formation energy", "method": {"name": "r²SCAN", "program": "dft", "known_error": "On alloys and other crystals with few anions or none in our tests, it missed measured formation enthalpies by 0.05 eV per atom and volumes by 1.5% on average. Its competing phases and elements may have used any of our builds. Put on one zero, their energies agreed within 0.13 meV per atom in nine of ten, but about one magnetic run in fifty ended in another state."}, "notes": ["A learned potential took the relaxation's first steps, and DFT finished it. No distortion of lower symmetry was looked for, except any that an order of spins or orbitals brings, so the crystal may be unstable against one.", "The hull is built from a list of measured and predicted phases of these elements, in the same method. Most of those were relaxed by a learned potential and then loosely by DFT, which in a few left the potential's cell as it was.", "In our tests the cohesive energies of 22 transition metals missed by 0.4 eV per atom on average, and a compound carries its elements' errors in proportion.", "The states at the Fermi level are averaged over about 0.1 eV.", "A label such as Ni1 counts that element's sites, in the structure's order.", "Our list of phases has no other structure of this formula, so none was compared."], "values": {"formation_energy_eV_per_atom": -0.225, "energy_above_hull_meV_per_atom": 80, "cohesive_energy_eV_per_atom": 4.14, "band_gap_eV": 0.0, "states_at_fermi_level_per_eV_per_atom": 0.56, "unenhanced_sommerfeld_coefficient_mJ_per_K2_per_mol_of_atoms": 1.32, "density_g_per_cm3": 9.27, "volume_Å3_per_atom": 12.27, "magnetic_order": "none", "dimensions_of_bonding": 3, "is_polar": false, "nearest_neighbours_Å": {"Ni–Ga": 2.42, "Ni–In": 2.63, "Ni–Ni": 2.63}, "neighbours": {"Ni1": "8 Ni at 2.63 Å and 4 In at 2.71 Å [cuboctahedron]", "Ni2": "4 Ga (2 at 2.42 and 2 at 2.49 Å), 6 Ni (2 at 2.63 and 4 at 2.71 Å) and 2 In at 2.63 Å", "In": "12 Ni (8 at 2.63 and 4 at 2.71 Å) [cuboctahedron]", "Ga": "8 Ni (4 at 2.42 and 4 at 2.49 Å) and 4 Ga at 2.71 Å [distorted cuboctahedron]"}, "shortest_distances_of_other_pairs_Å": {"In–Ga": 3.39, "In–In": 3.83}, "lowest_mixture_of_other_formulas": [{"formula": "Ni2Ga", "space_group": "Pmma", "share_of_atoms": 0.75, "formation_energy_eV_per_atom": -0.333, "structure_is_by_analogy": true}, {"formula": "NiIn", "space_group": "P6/mmm", "share_of_atoms": 0.25, "formation_energy_eV_per_atom": -0.222, "structure_is_from": "the Materials Project"}], "energy_above_that_mixture_meV_per_atom": 80}, "structure": {"cell": {"a": 3.832, "c": 13.371}, "sites": [["Ni", "2a", 0, 0, 0], ["Ni", "8g", 0, 0.5, 0.1351], ["In", "2b", 0, 0, 0.5], ["Ga", "4e", 0, 0, 0.2462]], "relaxed_in": "r²SCAN", "before_relaxation": {"source": "a calculated one from the Alexandria database", "space_group": "I4/mmm", "cell": {"a": 3.906, "c": 13.382}, "sites": [["Ni", "2a", 0, 0, 0], ["Ni", "8g", 0, 0.5, 0.1351], ["In", "2b", 0, 0, 0.5], ["Ga", "4e", 0, 0, 0.2458]]}}, "notes_on_the_results": {"notes": ["The formation energy is relative to ferromagnetic fcc Ni, tetragonal In and α-Ga.", "No lower state came from starting with parallel or opposed spins. The first, coarse run had moments, which died in the relaxation."]}, "run_times": {"relaxation_and_ground_state": ["The learned potential PET-OMat, first guess at the structure, which DFT may not use (8 atoms): 10 s on 4 vCPUs (AMD EPYC).", "r²SCAN single point, 12 runs: from 6 s (8 atoms, 400 k-points, light settings) to 15 s (16 atoms, 196 k-points, spin-polarised, light settings) on 4 vCPUs (AMD EPYC), summing to 2.0 min.", "r²SCAN relaxation, 2 runs (8 atoms, 400 k-points, spin-polarised, 7 steps): 9 to 11 s each on 16 vCPUs (AMD EPYC).", "r²SCAN single point with band energies (8 atoms, 400 k-points, bands at 210 k-points): 19 s on 4 vCPUs (AMD EPYC).", "Together these used 15 vCPU-minutes."]}}